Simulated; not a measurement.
{"formula": "RbHSO4", "space_group": "Pc", "property": "point defect", "of": {"defect": "F on O's site", "site": ["O", "2a", 0.8438, 0.4912, 0.9354]}, "method": {"name": "HSE06 supercell at one k-point, with the atoms held where r²SCAN left them after a search in PBEsol, and corrected for its size", "program": "VASP 6.6.1, with our DFT code for the band gap and the permittivities, and pydefect 0.10.1 for the correction", "known_error": "Twenty donors' levels were 0.13 eV from measured ones on average, but the eight deeper than 0.1 eV were 0.3 off and the worst 1.2; it binds localised holes less deeply than our study in r²SCAN, by up to 2 eV in the widest gaps."}, "notes": ["Only the nearest neighbours are listed, so longer bonds may be left out.", "The remaining notes are on the crystal's structure and ground state.", "The gap in r²SCAN is typically 20 to 30% too narrow, by our tests."], "caution": "Some of these results are doubtful; see the notes after them.", "values": {"host_band_gap_eV": 7.37, "stable_charges": [1, -1], "transition_levels": [{"charges": "+1/-1", "above_valence_band_eV": 3.65, "below_conduction_band_eV": 3.72}]}, "structure": {"cell": {"a": 14.347, "b": 4.585, "c": 14.774, "beta": 120.9}, "sites": [["Rb", "2a", 0, 0.0139, 0], ["Rb", "2a", 0.2508, 0.4184, 0.3296], ["Rb", "2a", 0.5001, 0.1557, 0.7511], ["Rb", "2a", 0.7466, 0.4088, 0.579], ["H", "2a", 0.0035, 0.4313, 0.3046], ["H", "2a", 0.246, 0.0214, 0.0222], ["H", "2a", 0.4974, 0.4032, 0.0653], ["H", "2a", 0.7553, 0.0144, 0.2772], ["S", "2a", 0.2527, 0.4548, 0.0855], ["S", "2a", 0.4991, 0.0201, 0.9874], ["S", "2a", 0.7475, 0.4455, 0.3338], ["S", "2a", 0.997, 0.0084, 0.743], ["O", "2a", 0.0398, 0.2364, 0.3313], ["O", "2a", 0.0908, 0.0946, 0.7362], ["O", "2a", 0.1567, 0.4726, 0.5906], ["O", "2a", 0.215, 0.2211, 0.9947], ["O", "2a", 0.2911, 0.2993, 0.5492], ["O", "2a", 0.3397, 0.3263, 0.1823], ["O", "2a", 0.4004, 0.0961, 0.8892], ["O", "2a", 0.4972, 0.1922, 0.0797], ["O", "2a", 0.5011, 0.2828, 0.5177], ["O", "2a", 0.5973, 0.1054, 0.9883], ["O", "2a", 0.6596, 0.3179, 0.3426], ["O", "2a", 0.7105, 0.3031, 0.7617], ["O", "2a", 0.7831, 0.2167, 0.2775], ["O", "2a", 0.8438, 0.4912, 0.9354], ["O", "2a", 0.9096, 0.1176, 0.146], ["O", "2a", 0.9586, 0.2433, 0.7838]], "relaxed_in": "r²SCAN", "starting_structure": "a calculated one from the Materials Project"}, "ground_state": {"method": "r²SCAN", "program": "our DFT code", "energy_above_hull_meV_per_atom": 0, "magnetic_order": "none"}, "notes_on_the_results": {"notes": ["Charges from +1 to −1 were calculated, in a supercell of 112 atoms whose images lie 9.2 Å apart. There, at one mean-value k-point, away from Γ, VASP relaxed twelve defect structures with PBEsol, and then, with r²SCAN, the best at each charge that the defect held. A relaxation stops, often at its first step in the second functional, once it is predicted to gain under 4 meV more in the first or 8 meV in the second, and that gain is counted. One that runs out of steps may have up to 50 meV left. The size correction (after Kumagai and Oba) uses a static permittivity of 4.5 to 5.7 by axis. Of three sites it is on the one that is lowest at a charge of +1, by 0.21 and 0.36 eV in PBEsol. Its other charges were started only there, and on another site its levels may differ. Of the 16 sites that O has, only three were calculated.", "VASP then ran HSE06 on three of the defect's structures and on the perfect cell, with the atoms held. Those are the states that were stable in r²SCAN or might become so, and the hybrid hasn't tested any other charge. The valence-band top is the perfect cell's highest level, moved by r²SCAN's step from its k-point to the true top, and the gap of 7.4 eV is HSE06's by our DFT code.", "As the Fermi level rises through the gap, the defect's charge goes from +1 to −1. (+1/−1) lies 3.65 eV above the valence-band top and 3.72 eV below the conduction-band bottom. It takes more than one electron at once (negative U), and there the charge 0 lies 0.63 eV higher.", "Counting from the valence-band top, the study from r²SCAN's energies, in the same gap, has (+1/0) unsettled at 3.10 eV; (0/−1) at 3.94 eV. That study's energy at a charge of 0 isn't plain r²SCAN's, whose self-interaction tends to spread a carrier. The trapped hole's energy is taken from its orbital, as calculated in the same structure without that carrier.", "At a charge of +1, it has 1 S at 1.61 Å, where O had 1 S at 1.46 Å. At a charge of −1, it has 1 S at 2.56 Å, 3 Rb at 2.57 to 2.71 Å, 1 H at 2.97 Å and 2 O at 2.97 to 3.01 Å, where O had 1 S at 1.46 Å, 2 O at 2.43 Å and 1 H at 3.03 Å, and lies 1.0 Å off the site.", "With self-interaction taken out, the study in r²SCAN traps a hole 3.94 eV from the valence-band top, at a charge of 0. Methods can differ by half an eV or more on such a carrier, even on one structure.", "At a charge of +1 at least one starting structure didn't settle, or rearranged the whole cell, and is left out.", "HSE06 often makes so wide a gap too narrow, by a few tenths of an eV or, in the widest, by over 2 eV, so levels may lie further from one edge or both than is given, and one just inside the true gap may be missed."]}, "run_times": {"this_property": ["Our DFT code, r²SCAN single point (56 atoms, 15 k-points): 24 s on 16 vCPUs (Intel Xeon).", "Our DFT code, HSE06 single point (56 atoms, 12 k-points): 4.9 min on 32 vCPUs (Intel Xeon).", "Our DFT code, r²SCAN single point with band energies (56 atoms, 36 k-points, bands at 4 k-points): 26 s on 16 vCPUs (AMD EPYC).", "Our DFT code, r²SCAN DFPT Γ-point phonons, permittivity and Born charges with their ground state (56 atoms, 15 k-points, further k-points of its own for the field's response): 13 min on 16 vCPUs (Intel Xeon).", "pydefect, finite-size charge corrections, 16 runs: 2 to 3 s each on 4 vCPUs, summing to 35 s.", "Its runs, timed or not, include those on the perfect crystal, and the semilocal search for the defect's structures."]}}